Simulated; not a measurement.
{"formula": "Zr3PdZn2", "space_group": "P4/mmm", "property": "Bader charges", "method": {"name": "r²SCAN, with Bader's analysis of the density", "program": "our DFT code", "known_error": "In our tests on over 100 crystals, our DFT code's and VASP's mean charges of an element differed by 0.01 e in the median, and by about 0.3 e at most, in perchlorates, where our DFT code's match a calculation with all the electrons."}, "notes": ["Sites are numbered by element in the order of the structure's list, and are given only where an element's atoms differ by 0.05 e or more.", "A Bader charge is not an oxidation state: in a salt it's usually smaller, and in an alloy it also counts how the atoms share the space.", "Our own script averages the atoms' charges, and gives any maximum of the density on a bond between two like atoms of a non-metal or metalloid to those atoms.", "Electrons between the atoms, as in an electride, count as an atom's unless the density has a maximum there."], "caution": "The crystal's structure or ground state is in some doubt; see the notes after the results.", "values": {"mean_charges_e": {"Zr": 1.23, "Pd": -1.53, "Zn": -1.08}, "charges_of_unlike_sites_e": {"Zr1": 1.09, "Zr2": 1.3}, "mean_basin_volumes_Å3": {"Zr": 16.1, "Pd": 22.7, "Zn": 19.7}}, "structure": {"cell": {"a": 3.336, "c": 9.93}, "sites": [["Zr", "1a", 0, 0, 0], ["Zr", "2g", 0, 0, 0.3319], ["Pd", "1d", 0.5, 0.5, 0.5], ["Zn", "2h", 0.5, 0.5, 0.1655]], "relaxed_in": "r²SCAN", "starting_structure": "a calculated one from the Alexandria database"}, "ground_state": {"method": "r²SCAN", "program": "our DFT code", "energy_above_hull_meV_per_atom": 44, "magnetic_order": "antiferromagnetic", "kind_of_order_is_decided_in_this_method": false}, "notes_on_the_results": {"notes": ["The remaining notes are on the crystal's structure and ground state.", "The magnetic order is undecided, since the lowest states are too close to rank with confidence. DFT often gives a metal weak moments that the real one lacks, so this one's may not be real."]}, "run_times": {"this_property": ["Our DFT code, r²SCAN single point with Bader charges (12 atoms, 486 k-points, spin-polarised): 56 s on 16 vCPUs (AMD EPYC)."]}}